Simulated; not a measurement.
{"material": "amorphous Ta₀.₉Hf₀.₁O₂.₄₅ on Si₃Ge", "family": "amorphous insulators on silicon, germanium and other cubic channels", "design": {"channel": "Si3Ge", "host": "Ta", "guest": "Hf", "share": 0.1, "nitrogen": 0}, "what": "one periodic stack of amorphous Ta₀.₉Hf₀.₁O₂.₄₅ and Si₃Ge(001), with two interfaces", "formula": "Hf3Ta28Ge24O92Si64", "method": "A stack is periodic, with two abrupt interfaces on Si₃Ge(001), and has no native oxide, interlayer, hydrogen or fixed charge. The insulator has just enough extra anions to take the electrons of the faces' cut bonds. The channel is an unstrained, ordered cell of eight atoms, and not a random alloy. The insulator was melted and quenched between the faces by the learned potential PET-MAD, with every mass set to 25 u, under restraints that keep the channel whole, its back bonds free of anions, the anions apart and the film unpolarised. Then r²SCAN relaxed it for up to about eight steps at one k-point, with the channel's inner planes held, and lined up the two sides by the potentials at their atoms. The insulator's edges are medians over 6 cells of the glass alone, which PET-MAD quenched and r²SCAN relaxed. They are from PBE0 with 1/ε∞ of exact exchange, in one snapshot of PET-MAD's zero-point and 300 K vibrations. The channel's edges are HSE06's at r²SCAN's lattice, with the valence edge raised as spin–orbit coupling raises r²SCAN's. The code is our DFT code, but for the channel's lattice and spin–orbit shift and the glass's ε∞, which are VASP's.", "check_against_measurements": {"summary": "This method failed its check, against internal photoemission from one group on 12 channels and photoemission from seven groups on silicon. Between channels, a change in the insulator's conduction edge over the channel's valence edge was 0.68 eV off (root mean square), where 0.5 was allowed and predicting no change gives 0.70. A change of insulator was 0.69 eV off for electrons, against 0.64, and 0.87 for holes, against 0.92. Without silica, both were about twice as far off as predicting no change. Against internal photoemission, the conduction edges of insulators other than silica lay 0.5 eV too low on silicon, on average, and 0.5 eV too high on germanium. Barriers for holes were 0.7 eV too high on average, and Al₂O₃'s and HfO₂'s on silicon 0.9 to 2.3 eV too high. Nine of the alloy channels weren't compared, SiGe among them. The channel's gap, which the barrier for electrons subtracts, is unchecked, as are the density, the permittivity and the bonds.", "properties": {}}, "caveats": ["The potential feels no long-range field, and it sets where the ions near the interface end up, and so the interface's dipole. Melting eight pairs again in r²SCAN moved their mean barriers by up to 0.7 eV, and the standard errors leave that out.", "A stack has a gap if r²SCAN gives it over 0.3 eV at its one k-point. The others are averaged in, and the mean is unsound if they are the majority.", "By our own rule, a cell is partly crystallised if its cations' strongest Bragg peak is over half a perfect crystal's. Glassy ones have 0.15 to 0.4 of it, and some lie between.", "The hybrid's gaps of these glasses can miss those of real films by about 2 eV either way. Silica's is 9.9 eV against a measured 8.9 (Afanas'ev and Stesmans, 2000)."], "against_photoemission": "This very pair wasn't compared. In the check's Ta₂O₅ on Si, the barrier for holes is 0.53 eV above one group's measured value. This design may miss by another amount.", "this_stack": {"electron_barrier_ev": 1.11, "hole_barrier_ev": 3.6, "r2scan_gap_at_one_k_point_ev": 1.066}, "mean_of_all_stacks": {"electron_barrier_ev": 0.896, "hole_barrier_ev": 3.814, "percent_with_a_gap": 100.0}, "partly_crystallised": false, "strongest_bragg_peak_of_the_cations": 0.329, "mean_atom_of_the_channel_faces": {"bonds_to_insulator_anions": 2.062, "bonds_to_insulator_cations": 0.0, "bonds_along_the_face": 0.0, "share_with_under_four_bonds": 0.0}, "largest_force_left_ev_angstrom": 0.149, "quench_ps": 13.8, "structure_from_learned_potential": {"lattice_angstrom": [[10.99, 0.0, 0.0], [0.0, 10.99, 0.0], [0.0, 0.0, 31.4]], "sites_fractional": [["Si", 0.0304, 0.0221, 0.4414], ["Si", 0.225, 0.2355, 0.4401], ["Si", 0.9864, 0.4624, 0.4432], ["Si", 0.2791, 0.7705, 0.4414], ["Si", 0.4763, 0.9856, 0.4387], ["Si", 0.7678, 0.279, 0.4328], ["Si", 0.5198, 0.5237, 0.4368], ["Si", 0.7311, 0.7191, 0.4378], ["Ge", 0.1197, 0.3681, 0.3934], ["Si", 0.3756, 0.1333, 0.3969], ["Ge", 0.1275, 0.8714, 0.3979], ["Si", 0.3775, 0.6304, 0.3949], ["Ge", 0.6243, 0.383, 0.3913], ["Si", 0.8815, 0.1263, 0.3973], ["Ge", 0.6255, 0.8737, 0.3974], ["Si", 0.8858, 0.6195, 0.3987], ["Si", 0.9966, 0.2458, 0.3492], ["Ge", 0.2516, 0.0023, 0.3516], ["Si", 0.001, 0.7491, 0.3527], ["Ge", 0.2507, 0.5014, 0.3517], ["Si", 0.4991, 0.2509, 0.3507], ["Ge", 0.7531, 0.0016, 0.3525], ["Si", 0.5011, 0.7514, 0.3503], ["Ge", 0.7573, 0.5071, 0.3494], ["Si", 0.1236, 0.1264, 0.3063], ["Si", 0.3764, 0.3736, 0.3063], ["Si", 0.1236, 0.6264, 0.3063], ["Si", 0.3764, 0.8736, 0.3063], ["Si", 0.6236, 0.1264, 0.3063], ["Si", 0.8764, 0.3736, 0.3063], ["Si", 0.6236, 0.6264, 0.3063], ["Si", 0.8764, 0.8736, 0.3063], ["Si", 0.9986, 0.0014, 0.2635], ["Si", 0.2514, 0.2486, 0.2635], ["Si", 0.9986, 0.5014, 0.2635], ["Si", 0.2514, 0.7486, 0.2635], ["Si", 0.4986, 0.0014, 0.2635], ["Si", 0.7514, 0.2486, 0.2635], ["Si", 0.4986, 0.5014, 0.2635], ["Si", 0.7514, 0.7486, 0.2635], ["Ge", 0.1236, 0.3736, 0.2197], ["Si", 0.3764, 0.1264, 0.2197], ["Ge", 0.1236, 0.8736, 0.2197], ["Si", 0.3764, 0.6264, 0.2197], ["Ge", 0.6236, 0.3736, 0.2197], ["Si", 0.8764, 0.1264, 0.2197], ["Ge", 0.6236, 0.8736, 0.2197], ["Si", 0.8764, 0.6264, 0.2197], ["Si", 0.9986, 0.2486, 0.175], ["Ge", 0.2514, 0.0014, 0.175], ["Si", 0.9986, 0.7486, 0.175], ["Ge", 0.2514, 0.5014, 0.175], ["Si", 0.4986, 0.2486, 0.175], ["Ge", 0.7514, 0.0014, 0.175], ["Si", 0.4986, 0.7486, 0.175], ["Ge", 0.7514, 0.5014, 0.175], ["Si", 0.1236, 0.1264, 0.1313], ["Si", 0.3764, 0.3736, 0.1313], ["Si", 0.1236, 0.6264, 0.1313], ["Si", 0.3764, 0.8736, 0.1313], ["Si", 0.6236, 0.1264, 0.1313], ["Si", 0.8764, 0.3736, 0.1313], ["Si", 0.6236, 0.6264, 0.1313], ["Si", 0.8764, 0.8736, 0.1313], ["Si", 0.9968, 0.0012, 0.0898], ["Si", 0.2533, 0.2521, 0.0862], ["Si", 0.0, 0.4982, 0.0878], ["Si", 0.2427, 0.7542, 0.0886], ["Si", 0.495, 0.0072, 0.0883], ["Si", 0.7467, 0.2567, 0.09], ["Si", 0.4927, 0.503, 0.088], ["Si", 0.7511, 0.7505, 0.0885], ["Ge", 0.1226, 0.3738, 0.041], ["Si", 0.383, 0.1347, 0.0414], ["Ge", 0.1054, 0.867, 0.0445], ["Si", 0.3643, 0.6326, 0.0451], ["Ge", 0.602, 0.3576, 0.0461], ["Si", 0.8826, 0.1393, 0.0499], ["Ge", 0.6211, 0.8797, 0.0469], ["Si", 0.8741, 0.622, 0.046], ["Si", 0.0258, 0.2176, 0.0006], ["Ge", 0.2332, 0.0054, 0.0054], ["Si", 0.9923, 0.7294, 0.9973], ["Ge", 0.2164, 0.5349, 0.997], ["Si", 0.5139, 0.2114, 0.9836], ["Ge", 0.741, 0.0297, 0.0091], ["Si", 0.5148, 0.7337, 0.0066], ["Ge", 0.7217, 0.509, 0.007], ["O", 0.9895, 0.9604, 0.4868], ["O", 0.736, 0.0207, 0.8053], ["O", 0.3927, 0.156, 0.7309], ["Ta", 0.6355, 0.4063, 0.9121], ["O", 0.7284, 0.5039, 0.9498], ["O", 0.7857, 0.8789, 0.8745], ["O", 0.1171, 0.3776, 0.7242], ["Ta", 0.1829, 0.5371, 0.8873], ["O", 0.8208, 0.9981, 0.9614], ["Ta", 0.8344, 0.9082, 0.5104], ["O", 0.9673, 0.5728, 0.7324], ["O", 0.2653, 0.9227, 0.9579], ["Ta", 0.6096, 0.9255, 0.844], ["Ta", 0.6547, 0.1094, 0.5119], ["O", 0.5066, 0.293, 0.8794], ["O", 0.1978, 0.9396, 0.8393], ["O", 0.7789, 0.3119, 0.9054], ["Ta", 0.6647, 0.365, 0.6546], ["O", 0.3037, 0.7576, 0.6157], ["Ta", 0.8681, 0.1036, 0.8291], ["O", 0.2484, 0.3121, 0.4836], ["O", 0.244, 0.0309, 0.7685], ["O", 0.8515, 0.3483, 0.7502], ["Hf", 0.4561, 0.4017, 0.8262], ["O", 0.3216, 0.3452, 0.6972], ["Ta", 0.4959, 0.4814, 0.5412], ["O", 0.7992, 0.4521, 0.6743], ["O", 0.5076, 0.5442, 0.9052], ["O", 0.712, 0.973, 0.5472], ["O", 0.8896, 0.0905, 0.888], ["O", 0.4502, 0.6385, 0.5517], ["O", 0.4821, 0.7631, 0.9568], ["O", 0.4338, 0.1476, 0.9451], ["Ta", 0.2369, 0.7902, 0.6696], ["O", 0.8894, 0.5325, 0.812], ["O", 0.7876, 0.7627, 0.4844], ["O", 0.0748, 0.2035, 0.8649], ["O", 0.3516, 0.3984, 0.5531], ["O", 0.6724, 0.233, 0.4683], ["O", 0.1225, 0.1144, 0.9871], ["O", 0.0637, 0.4748, 0.4874], ["O", 0.425, 0.8045, 0.7682], ["O", 0.0979, 0.1111, 0.7118], ["O", 0.0157, 0.1066, 0.5966], ["O", 0.6559, 0.4416, 0.8474], ["O", 0.8526, 0.2719, 0.8297], ["Ta", 0.4918, 0.3081, 0.7254], ["Ta", 0.2687, 0.5043, 0.7264], ["O", 0.4878, 0.9913, 0.8083], ["O", 0.638, 0.1358, 0.9877], ["O", 0.9292, 0.8642, 0.5636], ["O", 0.9998, 0.3363, 0.6538], ["O", 0.0396, 0.4339, 0.8939], ["Hf", 0.2809, 0.7209, 0.5521], ["O", 0.7788, 0.2592, 0.6189], ["O", 0.7655, 0.0149, 0.4711], ["O", 0.2235, 0.6176, 0.6837], ["O", 0.5842, 0.3281, 0.7778], ["O", 0.4785, 0.5837, 0.8143], ["O", 0.3742, 0.8828, 0.4488], ["O", 0.6451, 0.7523, 0.7172], ["Ta", 0.8935, 0.9129, 0.9175], ["Ta", 0.2142, 0.2154, 0.7335], ["O", 0.6663, 0.4597, 0.5243], ["O", 0.8622, 0.9406, 0.7269], ["Ta", 0.185, 0.4166, 0.5288], ["O", 0.1851, 0.5727, 0.5557], ["O", 0.1803, 0.5792, 0.7712], ["O", 0.9912, 0.7958, 0.7853], ["O", 0.8864, 0.4097, 0.5722], ["Ta", 0.441, 0.1237, 0.8858], ["O", 0.285, 0.7152, 0.8928], ["O", 0.869, 0.3739, 0.4531], ["O", 0.1627, 0.2404, 0.7884], ["O", 0.1045, 0.8769, 0.6385], ["O", 0.5753, 0.994, 0.7302], ["O", 0.6783, 0.5526, 0.7671], ["O", 0.0993, 0.64, 0.98], ["O", 0.3548, 0.1903, 0.8341], ["O", 0.6071, 0.0661, 0.8802], ["O", 0.6182, 0.6329, 0.0074], ["Ta", 0.0242, 0.6351, 0.7916], ["O", 0.2522, 0.5041, 0.9426], ["O", 0.0085, 0.0529, 0.8011], ["O", 0.6245, 0.6226, 0.4505], ["O", 0.1913, 0.8912, 0.5544], ["O", 0.2591, 0.0864, 0.8936], ["Ta", 0.7028, 0.8899, 0.7426], ["O", 0.5491, 0.3396, 0.9592], ["Ta", 0.9458, 0.4218, 0.7087], ["Ta", 0.5347, 0.6671, 0.7656], ["O", 0.5988, 0.4183, 0.601], ["O", 0.0631, 0.9046, 0.9063], ["O", 0.9732, 0.2635, 0.9548], ["O", 0.4193, 0.5918, 0.7304], ["O", 0.5164, 0.0369, 0.4854], ["O", 0.0899, 0.6358, 0.8487], ["O", 0.5862, 0.2256, 0.5502], ["Ta", 0.1946, 0.1137, 0.8315], ["O", 0.2535, 0.7188, 0.4883], ["O", 0.2902, 0.4547, 0.8553], ["O", 0.5828, 0.7652, 0.8684], ["O", 0.4223, 0.9242, 0.8863], ["O", 0.3635, 0.3873, 0.7701], ["O", 0.5468, 0.4414, 0.691], ["Ta", 0.405, 0.9681, 0.7503], ["O", 0.4601, 0.4776, 0.4818], ["O", 0.1034, 0.3176, 0.5662], ["O", 0.1342, 0.1232, 0.4537], ["O", 0.1275, 0.8243, 0.7166], ["O", 0.6577, 0.808, 0.7945], ["O", 0.351, 0.8969, 0.6959], ["Hf", 0.0374, 0.9496, 0.7448], ["Ta", 0.7567, 0.4327, 0.7971], ["Ta", 0.4608, 0.7037, 0.9018], ["O", 0.8149, 0.2019, 0.535], ["Ta", 0.9501, 0.2867, 0.8963], ["O", 0.9136, 0.7765, 0.9565], ["Ta", 0.731, 0.3346, 0.5583], ["Ta", 0.062, 0.9425, 0.5865], ["O", 0.6106, 0.2282, 0.6886], ["Ta", 0.2402, 0.9061, 0.8979], ["Ta", 0.9604, 0.2763, 0.6014]]}, "structure_after_r2scan": {"lattice_angstrom": [[10.99, 0.0, 0.0], [0.0, 10.99, 0.0], [0.0, 0.0, 31.4]], "sites_fractional": [["Si", 0.0309, 0.0205, 0.4381], ["Si", 0.2229, 0.2342, 0.4378], ["Si", 0.9891, 0.4703, 0.4389], ["Si", 0.28, 0.7719, 0.439], ["Si", 0.4762, 0.9847, 0.4351], ["Si", 0.7732, 0.2803, 0.4386], ["Si", 0.515, 0.5275, 0.4351], ["Si", 0.7304, 0.7177, 0.4343], ["Ge", 0.1206, 0.3686, 0.3915], ["Si", 0.3747, 0.1337, 0.3959], ["Ge", 0.1275, 0.8705, 0.3962], ["Si", 0.3764, 0.6319, 0.393], ["Ge", 0.6221, 0.375, 0.3959], ["Si", 0.879, 0.1282, 0.3988], ["Ge", 0.6267, 0.8747, 0.3958], ["Si", 0.8848, 0.6208, 0.3963], ["Si", 0.9947, 0.2449, 0.3489], ["Ge", 0.252, 0.0024, 0.3505], ["Si", 0.0006, 0.7492, 0.351], ["Ge", 0.2512, 0.5019, 0.3501], ["Si", 0.4996, 0.2505, 0.3505], ["Ge", 0.7545, 0.0042, 0.3518], ["Si", 0.5014, 0.752, 0.3492], ["Ge", 0.7531, 0.5009, 0.3504], ["Si", 0.1236, 0.1264, 0.3063], ["Si", 0.3764, 0.3736, 0.3063], ["Si", 0.1236, 0.6264, 0.3063], ["Si", 0.3764, 0.8736, 0.3063], ["Si", 0.6236, 0.1264, 0.3063], ["Si", 0.8764, 0.3736, 0.3063], ["Si", 0.6236, 0.6264, 0.3063], ["Si", 0.8764, 0.8736, 0.3063], ["Si", 0.9986, 0.0014, 0.2635], ["Si", 0.2514, 0.2486, 0.2635], ["Si", 0.9986, 0.5014, 0.2635], ["Si", 0.2514, 0.7486, 0.2635], ["Si", 0.4986, 0.0014, 0.2635], ["Si", 0.7514, 0.2486, 0.2635], ["Si", 0.4986, 0.5014, 0.2635], ["Si", 0.7514, 0.7486, 0.2635], ["Ge", 0.1236, 0.3736, 0.2197], ["Si", 0.3764, 0.1264, 0.2197], ["Ge", 0.1236, 0.8736, 0.2197], ["Si", 0.3764, 0.6264, 0.2197], ["Ge", 0.6236, 0.3736, 0.2197], ["Si", 0.8764, 0.1264, 0.2197], ["Ge", 0.6236, 0.8736, 0.2197], ["Si", 0.8764, 0.6264, 0.2197], ["Si", 0.9986, 0.2486, 0.175], ["Ge", 0.2514, 0.0014, 0.175], ["Si", 0.9986, 0.7486, 0.175], ["Ge", 0.2514, 0.5014, 0.175], ["Si", 0.4986, 0.2486, 0.175], ["Ge", 0.7514, 0.0014, 0.175], ["Si", 0.4986, 0.7486, 0.175], ["Ge", 0.7514, 0.5014, 0.175], ["Si", 0.1236, 0.1264, 0.1313], ["Si", 0.3764, 0.3736, 0.1313], ["Si", 0.1236, 0.6264, 0.1313], ["Si", 0.3764, 0.8736, 0.1313], ["Si", 0.6236, 0.1264, 0.1313], ["Si", 0.8764, 0.3736, 0.1313], ["Si", 0.6236, 0.6264, 0.1313], ["Si", 0.8764, 0.8736, 0.1313], ["Si", 0.9995, 0.9974, 0.0892], ["Si", 0.2559, 0.2486, 0.0862], ["Si", 0.0006, 0.498, 0.0877], ["Si", 0.2439, 0.7526, 0.0878], ["Si", 0.4957, 0.0046, 0.0877], ["Si", 0.747, 0.2561, 0.0893], ["Si", 0.496, 0.4988, 0.0871], ["Si", 0.7514, 0.749, 0.0887], ["Ge", 0.1252, 0.3727, 0.0415], ["Si", 0.3852, 0.1319, 0.0398], ["Ge", 0.1093, 0.8663, 0.0413], ["Si", 0.3664, 0.6277, 0.0449], ["Ge", 0.6114, 0.362, 0.0416], ["Si", 0.8804, 0.1336, 0.05], ["Ge", 0.6208, 0.8727, 0.0459], ["Si", 0.877, 0.625, 0.0454], ["Si", 0.0277, 0.2135, 0.0036], ["Ge", 0.238, 0.0062, 0.0027], ["Si", 0.9963, 0.726, 0.9957], ["Ge", 0.2206, 0.5308, 0.9964], ["Si", 0.5286, 0.2214, 0.9859], ["Ge", 0.7387, 0.0241, 0.009], ["Si", 0.5154, 0.726, 0.0053], ["Ge", 0.7317, 0.5154, 0.0042], ["O", 0.992, 0.9492, 0.4822], ["O", 0.7055, 0.9991, 0.8028], ["O", 0.3776, 0.144, 0.7278], ["Ta", 0.6627, 0.4157, 0.9082], ["O", 0.7582, 0.505, 0.947], ["O", 0.8051, 0.906, 0.8682], ["O", 0.1037, 0.3552, 0.7174], ["Ta", 0.1941, 0.5324, 0.8871], ["O", 0.822, 0.9951, 0.961], ["Ta", 0.8416, 0.8985, 0.5085], ["O", 0.9655, 0.5568, 0.7264], ["O", 0.2766, 0.9285, 0.9536], ["Ta", 0.5769, 0.9072, 0.8434], ["Ta", 0.6551, 0.0895, 0.5144], ["O", 0.522, 0.3082, 0.8768], ["O", 0.183, 0.9387, 0.8407], ["O", 0.8166, 0.3341, 0.8922], ["Ta", 0.6517, 0.3638, 0.649], ["O", 0.2944, 0.752, 0.6141], ["Ta", 0.8432, 0.0725, 0.8315], ["O", 0.2456, 0.3126, 0.481], ["O", 0.2315, 0.0139, 0.7683], ["O", 0.8451, 0.3305, 0.7408], ["Hf", 0.4629, 0.4048, 0.8222], ["O", 0.3099, 0.3289, 0.6951], ["Ta", 0.4871, 0.4921, 0.5389], ["O", 0.7791, 0.4539, 0.6704], ["O", 0.5305, 0.541, 0.9057], ["O", 0.7057, 0.9496, 0.5447], ["O", 0.9041, 0.0989, 0.8896], ["O", 0.4476, 0.6515, 0.5496], ["O", 0.466, 0.7594, 0.9568], ["O", 0.4274, 0.1877, 0.9463], ["Ta", 0.2271, 0.7793, 0.668], ["O", 0.8879, 0.501, 0.8049], ["O", 0.7916, 0.7586, 0.4806], ["O", 0.0994, 0.1941, 0.8646], ["O", 0.347, 0.4028, 0.5503], ["O", 0.7058, 0.2475, 0.4844], ["O", 0.1245, 0.1156, 0.9851], ["O", 0.0685, 0.4888, 0.4825], ["O", 0.4177, 0.7946, 0.7635], ["O", 0.0835, 0.0898, 0.7102], ["O", 0.0319, 0.1065, 0.5943], ["O", 0.6613, 0.4385, 0.8417], ["O", 0.8076, 0.2318, 0.8171], ["Ta", 0.4856, 0.2898, 0.7217], ["Ta", 0.2713, 0.4911, 0.722], ["O", 0.4624, 0.9845, 0.8066], ["O", 0.619, 0.1047, 0.9846], ["O", 0.9313, 0.8655, 0.5612], ["O", 0.9753, 0.3279, 0.6448], ["O", 0.0647, 0.4167, 0.897], ["Hf", 0.2764, 0.7232, 0.5497], ["O", 0.7603, 0.2669, 0.6141], ["O", 0.7738, 0.0209, 0.4732], ["O", 0.2205, 0.604, 0.6801], ["O", 0.5826, 0.3065, 0.7736], ["O", 0.4802, 0.5879, 0.8151], ["O", 0.376, 0.8833, 0.448], ["O", 0.6474, 0.7461, 0.7217], ["Ta", 0.9002, 0.9154, 0.9177], ["Ta", 0.197, 0.2018, 0.7285], ["O", 0.6501, 0.4607, 0.518], ["O", 0.8517, 0.9307, 0.7295], ["Ta", 0.18, 0.4216, 0.5248], ["O", 0.1793, 0.5763, 0.5532], ["O", 0.1752, 0.5526, 0.7664], ["O", 0.985, 0.7704, 0.7837], ["O", 0.8676, 0.4078, 0.5629], ["Ta", 0.45, 0.1559, 0.8884], ["O", 0.2759, 0.7032, 0.8957], ["O", 0.8751, 0.3815, 0.4523], ["O", 0.1658, 0.2294, 0.7852], ["O", 0.0967, 0.8675, 0.637], ["O", 0.5639, 0.9837, 0.7278], ["O", 0.6646, 0.5273, 0.7622], ["O", 0.1019, 0.6347, 0.978], ["O", 0.3609, 0.2093, 0.8348], ["O", 0.5843, 0.0516, 0.8804], ["O", 0.6192, 0.629, 0.9957], ["Ta", 0.0198, 0.6087, 0.7875], ["O", 0.2638, 0.4973, 0.9429], ["O", 0.9809, 0.0366, 0.8015], ["O", 0.6221, 0.625, 0.4479], ["O", 0.1944, 0.8955, 0.5529], ["O", 0.2986, 0.0627, 0.8872], ["Ta", 0.6935, 0.8917, 0.7474], ["O", 0.6062, 0.3197, 0.9525], ["Ta", 0.9357, 0.4094, 0.7], ["Ta", 0.5371, 0.6552, 0.7624], ["O", 0.5904, 0.4215, 0.5931], ["O", 0.0701, 0.9052, 0.9101], ["O", 0.9646, 0.2638, 0.9594], ["O", 0.4148, 0.59, 0.7274], ["O", 0.5217, 0.0417, 0.4811], ["O", 0.0907, 0.6078, 0.8442], ["O", 0.5903, 0.2028, 0.5531], ["Ta", 0.21, 0.1113, 0.8298], ["O", 0.2513, 0.7207, 0.4858], ["O", 0.3053, 0.4544, 0.8553], ["O", 0.6114, 0.7669, 0.8812], ["O", 0.4164, 0.8561, 0.8716], ["O", 0.3742, 0.39, 0.7657], ["O", 0.5202, 0.4257, 0.6853], ["Ta", 0.393, 0.9546, 0.748], ["O", 0.4453, 0.4906, 0.4794], ["O", 0.0874, 0.3223, 0.5585], ["O", 0.1326, 0.1219, 0.4518], ["O", 0.1155, 0.8105, 0.7147], ["O", 0.633, 0.7927, 0.798], ["O", 0.3368, 0.8922, 0.6922], ["Hf", 0.0289, 0.9325, 0.7467], ["Ta", 0.7516, 0.4012, 0.7908], ["Ta", 0.4677, 0.6985, 0.9019], ["O", 0.8342, 0.1825, 0.5466], ["Ta", 0.9712, 0.2733, 0.9006], ["O", 0.9164, 0.7733, 0.9544], ["Ta", 0.718, 0.3319, 0.5502], ["Ta", 0.0652, 0.9413, 0.5856], ["O", 0.609, 0.2236, 0.6845], ["Ta", 0.2413, 0.8901, 0.8959], ["Ta", 0.9431, 0.263, 0.5898]]}, "definitions": "The barrier for holes is the channel's valence edge less the insulator's, and that for electrons is the insulator's conduction edge less the channel's. By our own rule, the glass's valence edge passes over one filled level for every 20 anions, which in oxides usually puts it 0.2 to 0.7 eV under the highest, and with nitrogen can put it further. Its conduction edge passes over up to as many empty levels that are spread over fewer than ten atoms.", "run_times": ["r²SCAN and HSE06 on the channel's crystal in our DFT code (8 atoms): 120 s on 16 vCPUs (Intel Xeon).", "melt, quench and vibrations of the glass with PET-MAD, 6 runs (100 atoms): 1,590 to 1,985 s each on 4 vCPUs (AMD EPYC).", "r²SCAN relaxation of the glass in our DFT code, 6 runs (100 atoms): 165 to 435 s each on 16 vCPUs (AMD EPYC, Intel Xeon).", "levels of the glass in our DFT code, once with HSE06 and twice with dielectric-dependent PBE0, 6 runs (100 atoms): 236 to 501 s each on 16 vCPUs (AMD EPYC).", "melt and quench of the insulator on the channel with PET-MAD, 10 runs (211 atoms): 512 to 1,858 s each on 16 vCPUs (AMD EPYC, Intel Xeon).", "r²SCAN relaxation of the stack in our DFT code, 10 runs (211 atoms): 133 to 450 s each on 16 vCPUs (AMD EPYC, Intel Xeon)."]}